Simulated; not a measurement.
{"material": "Sc₃CoC₄ on 4H-SiC(0001)", "family": "contacts to silicon carbide", "design": {"semiconductor": "4H-SiC", "face": "(0001)", "contact": "Sc3CoC4"}, "name": "Sc₃CoC₄ on 4H-SiC(0001)", "semiconductor": "4H-SiC", "semiconductor_face": "(0001)", "contact": "Sc3CoC4", "contact_structure": "relaxed from COD 4109719", "contact_space_group": "Immm", "spin": "none, so any magnetic order is left out", "terminating_element": null, "segregated_element": null, "method": "Periodic cells of alternating semiconductor and contact, each with two interfaces and its own orientation of the contact, which takes the strain. The learned potential PET-MAD chose each cell's endings and arrangement. Our DFT code then relaxed all but the semiconductor's middle in r²SCAN (PAW, 480 eV). A barrier joins r²SCAN's Fermi level to the bulk's HSE06 band edges through the electrostatic potential in that middle, with spin–orbit coupling in the valence edge. It is the named face's, and the interface energy is the mean of that face's and the opposite one's. The interface energy is against the bulk semiconductor and the strained contact, whose strain energy is the learned potential's, at the chemical potentials given, which are in the middle of any range that is left free, and against the pure element for any added atoms. That with no reservoir has each cell at the potentials that favour it least, of those that the two crystals allow. A relaxation has settled once its forces are under 0.12 eV/Å and the next step promises under 0.03 eV, or once they are under 0.35 eV/Å and two steps have gained under 0.03 eV.", "check_against_measurements": {"summary": "This method failed its comparison with measurements on such contacts. Against 8 published barriers of cleanly laid or reacted contacts on bare 6H-SiC, it was 0.39 eV off (root mean square), and 0.18 eV too high on average. Seven more, on oxygen-covered 3C-SiC, were 0.71 eV too low. Over all 15, the difference between two contacts was 0.51 eV off, which is worse than the 0.41 eV of predicting none, and had the right sign in only 12 of 23 pairs that differ by 0.2 eV or more. Most compounds, and interface energies, are unchecked. The calculated gaps are 0.11 to 0.14 eV under the measured ones in Hara's thesis (Kyoto University). So these values are this method's, and aren't known to be a real contact's.", "properties": {}}, "notes": ["on this polar face the barrier is rough, as the potential's slope in the semiconductor's middle is followed in a straight line to the face", "every interface is clean and at 0 K; the search lets the outer 3 to 4 Å of each crystal mix, which for a reactive metal can take up most or all of the contact, as that may be only 11 Å thick", "the search is short and can miss the lowest arrangement, and the barriers have no image lowering or band bending", "the k-mesh is shifted to leave out the zone's centre, so states at a band's very edge aren't sampled; a negative barrier means that the Fermi level lies in the band, and its size is rough", "VASP supplied the band edges' small steps from the k-mesh to the true extrema, and the spin–orbit shift", "the search could add or remove outer atoms, so the element that meets the contact needn't be the one that usually ends this face"], "electron_barrier_eV": 1.28, "hole_barrier_eV": 1.86, "hse06_band_gap_eV": 3.14, "interface_energy_J_per_m2": 1.41, "interface_energy_with_no_reservoir_J_per_m2": 2.36, "values_are": "means over the cells", "cells_without_a_result": 0, "barrier_standard_error_eV": 0.16, "barrier_standard_error_is": "from the 0.27 eV by which such a contact's cells usually scatter", "chemical_potentials_against_the_elements_eV": {"Si": -0.36, "C": -0.36, "Sc": -0.58, "Co": -1.73}, "cells": [{"contact_face": "(001)", "contact_strains_percent": [0.6, -3.8], "area_angstrom2": 57.4, "formula": "C107Co9Sc37Si64", "electron_barrier_eV": 1.36, "hole_barrier_eV": 1.78, "interface_energy_J_per_m2": 1.54, "rough_electron_barrier_at_the_opposite_face_eV": 1.22, "k_mesh": [6, 4, 1], "largest_force_eV_per_angstrom": 0.19, "relaxation_settled": true, "thickest_mixed_layer_angstrom": 0.0, "contact_atoms": 90, "contact_atoms_over_3.6_angstrom_from_the_semiconductors": 69, "structure_from_the_learned_potential": {"lattice_angstrom": [[0.0, 5.327, 0.0], [-10.765, -2.664, 0.0], [-0.218, 0.103, 41.109]], "species": ["Sc", "Sc", "Sc", "Sc", "C", "C", "C", "C", "C", "C", "C", "C", "Sc", "Co", "Sc", "Sc", "Sc", "Sc", "C", "C", "C", "C", "C", "C", "C", "Si", "Si", "Si", "Si", "Si", "Si", "Si", "C", "C", "C", "C", "C", "C", "C", "Si", "Si", "Si", "Si", "Si", "Si", "Si", "C", "C", "C", "C", "C", "C", "C", "Si", "Si", "Si", "Si", "Si", "Si", "Si", "C", "C", "C", "C", "C", "C", "C", "Si", "Si", "Si", "Si", "Si", "Si", "Si", "C", "C", "C", "C", "C", "C", "C", "Si", "Si", "Si", "Si", "Si", "Si", "Si", "C", "C", "C", "C", "C", "C", "C", "Si", "Si", "Si", "Si", "Si", "Si", "Si", "C", "C", "C", "C", "C", "C", "C", "Si", "Si", "Si", "Si", "Si", "Si", "Si", "C", "C", "C", "C", "C", "C", "C", "Si", "Si", "Si", "Si", "Si", "Si", "Si", "C", "C", "C", "C", "C", "C", "C", "Si", "Si", "Si", "Si", "Si", "Si", "Si", "C", "C", "C", "Si", "C", "Sc", "Sc", "Sc", "Sc", "Sc", "Sc", "Sc", "Sc", "C", "C", "C", "C", "C", "C", "C", "C", "Co", "Co", "Co", "Co", "Sc", "Sc", "Sc", "Sc", "C", "C", "C", "C", "C", "C", "C", "C", "Sc", "Sc", "Sc", "Sc", "Sc", "Sc", "Sc", "Sc", "C", "C", "C", "C", "C", "C", "C", "C", "Co", "Co", "Co", "Co", "Sc", "Sc", "Sc", "Sc", "C", "C", "C", "C", "C", "C", "C", "C", "Sc", "Sc", "Sc", "Sc"], "cartesian_positions_angstrom": [[-2.299, 0.407, -14.649], [-4.887, 3.747, -14.571], [-10.278, -0.344, -14.565], [-7.696, 1.679, -14.509], [-2.279, 3.708, -13.954], [-9.791, 1.936, -13.865], [-8.046, -0.494, -13.793], [-4.543, 0.468, -13.786], [-7.099, -1.567, -13.713], [-0.068, 0.169, -13.651], [-5.112, 1.703, -13.652], [-1.772, 2.49, -13.606], [-6.3, 0.172, -12.345], [-6.118, 2.753, -12.274], [-8.946, -1.84, -12.158], [-0.026, 3.634, -12.026], [-1.472, 0.943, -12.021], [-3.308, 3.567, -11.974], [-7.627, 2.702, -10.467], [-9.238, -0.029, -10.462], [-4.681, 2.693, -10.44], [-1.566, 2.652, -10.434], [-3.066, -0.037, -10.434], [-10.738, 2.638, -10.436], [-6.158, 0.038, -10.228], [-9.151, 1.742, -9.818], [-3.148, 1.731, -9.799], [-6.157, 1.797, -9.754], [-7.666, -0.863, -9.748], [-10.741, -0.912, -9.755], [-1.544, 4.418, -9.729], [-4.664, -0.858, -9.724], [-9.214, 1.77, -7.913], [-3.089, 1.773, -7.903], [-0.008, 1.766, -7.882], [-1.53, 4.43, -7.865], [-7.708, -0.892, -7.858], [-6.155, 1.799, -7.851], [-4.6, -0.89, -7.846], [-10.75, 0.883, -7.253], [-7.682, 0.889, -7.241], [-9.228, -1.787, -7.245], [-1.548, 0.886, -7.249], [-4.625, 0.893, -7.235], [-3.077, 3.543, -7.237], [-6.156, 3.558, -7.224], [-1.542, 0.887, -5.359], [-9.231, -1.782, -5.354], [-10.759, 0.885, -5.361], [-6.152, 3.558, -5.338], [-7.691, 0.889, -5.349], [-3.072, 3.547, -5.35], [-4.612, 0.891, -5.346], [-10.766, -0.891, -4.727], [-7.692, -0.887, -4.723], [-9.226, 1.773, -4.722], [-4.612, -0.887, -4.722], [-6.152, 1.778, -4.722], [-1.535, 4.436, -4.727], [-3.076, 1.774, -4.72], [-10.765, -0.888, -2.836], [-7.69, -0.888, -2.836], [-9.227, 1.776, -2.836], [-4.614, -0.888, -2.836], [-6.152, 1.776, -2.836], [-1.538, 4.44, -2.836], [-3.076, 1.776, -2.836], [-9.227, 0.0, -2.205], [-6.152, 0.0, -2.205], [-7.69, 2.664, -2.205], [-3.076, 0.0, -2.205], [-4.614, 2.664, -2.205], [0.0, 0.0, -2.205], [-1.538, 2.664, -2.205], [-9.227, 0.0, -0.312], [-6.152, 0.0, -0.312], [-7.69, 2.664, -0.312], [-3.076, 0.0, -0.312], [-4.614, 2.664, -0.312], [0.0, 0.0, -0.312], [-1.538, 2.664, -0.312], [-10.765, -0.888, 0.312], [-7.69, -0.888, 0.312], [-9.227, 1.776, 0.312], [-4.614, -0.888, 0.312], [-6.152, 1.776, 0.312], [-1.538, 4.44, 0.312], [-3.076, 1.776, 0.312], [-10.765, -0.888, 2.199], [-7.69, -0.888, 2.199], [-9.227, 1.776, 2.199], [-4.614, -0.888, 2.199], [-6.152, 1.776, 2.199], [-1.538, 4.44, 2.199], [-3.076, 1.776, 2.199], [-1.538, 0.888, 2.83], [-9.227, -1.776, 2.83], [-10.765, 0.888, 2.83], [-6.152, 3.552, 2.83], [-7.69, 0.888, 2.83], [-3.076, 3.552, 2.83], [-4.614, 0.888, 2.83], [-1.534, 0.889, 4.743], [-9.234, -1.773, 4.734], [-10.765, 0.883, 4.734], [-6.156, 3.554, 4.718], [-7.695, 0.896, 4.724], [-3.067, 3.554, 4.73], [-4.606, 0.888, 4.726], [-10.766, -0.889, 5.372], [-7.695, -0.877, 5.336], [-9.237, 1.778, 5.35], [-4.616, -0.896, 5.331], [-6.148, 1.776, 5.329], [-1.525, 4.438, 5.361], [-3.072, 1.784, 5.352], [-6.144, 1.771, 7.21], [-4.619, -0.911, 7.213], [-7.692, -0.87, 7.22], [-9.242, 1.782, 7.249], [-3.076, 1.786, 7.257], [-1.515, 4.44, 7.274], [-0.002, 1.781, 7.297], [-7.684, 2.67, 7.798], [-3.09, -0.013, 7.806], [-6.136, -0.002, 7.838], [-9.22, 0.014, 7.896], [-4.636, 2.652, 7.88], [-1.539, 2.667, 7.913], [-10.748, -2.647, 7.932], [-3.108, -0.037, 9.648], [-7.684, 2.676, 9.641], [-6.104, -0.014, 9.724], [-9.21, 0.046, 9.815], [-4.677, 2.622, 9.833], [-1.555, 2.673, 9.89], [-10.734, -2.611, 9.932], [-7.627, -0.907, 10.297], [-3.115, 1.698, 10.328], [-1.571, 4.505, 10.348], [-6.288, 1.728, 10.392], [-9.125, 1.832, 10.427], [-4.603, -0.925, 10.445], [-10.726, -0.784, 10.602], [-7.111, 1.547, 12.22], [-8.5, 1.951, 12.245], [-4.278, -0.886, 12.295], [-2.669, 0.176, 12.3], [-10.688, -0.585, 12.464], [-2.24, 2.884, 12.864], [-10.598, 2.448, 12.91], [-8.293, -0.608, 12.842], [-5.093, 1.157, 13.009], [-7.816, 1.912, 14.419], [-5.076, 3.854, 14.44], [-10.58, -0.206, 14.62], [-2.434, 0.438, 14.824], [-7.366, -1.314, 15.12], [-1.981, 2.594, 15.302], [-8.298, -0.232, 15.19], [-5.567, 1.76, 15.243], [-0.207, 0.353, 15.315], [-10.061, 1.936, 15.272], [-4.722, 0.597, 15.266], [-2.938, 3.635, 15.289], [-1.055, 1.497, 16.819], [-9.168, 0.837, 16.736], [-3.878, -0.572, 16.784], [-6.442, 2.867, 16.709], [-1.1, 4.131, 16.85], [-9.126, -1.839, 16.755], [-3.809, 2.13, 16.817], [-6.516, 0.187, 16.723], [-0.185, 0.398, 18.271], [-8.275, -0.27, 18.242], [-2.927, 3.698, 18.281], [-5.617, 1.705, 18.252], [-1.994, 2.582, 18.29], [-10.034, 1.944, 18.259], [-4.717, 0.576, 18.262], [-7.359, -1.385, 18.235], [-2.455, 0.478, 19.048], [-10.499, -0.171, 19.059], [-5.158, 3.81, 19.055], [-7.821, 1.83, 19.035], [-10.51, 2.488, 20.521], [-7.83, -0.842, 20.516], [-2.448, 3.15, 20.523], [-5.148, 1.15, 20.518], [-1.979, -0.062, 21.296], [-10.051, -0.731, 21.311], [-4.693, 3.256, 21.304], [-7.372, 1.263, 21.308], [-0.198, 3.052, 21.31], [-8.28, 2.381, 21.311], [-2.902, 1.046, 21.297], [-5.607, -0.955, 21.306], [-1.086, 4.167, 22.783], [-9.169, -1.85, 22.811], [-3.802, 2.156, 22.78], [-6.482, 0.155, 22.805], [-1.093, 1.494, 22.793], [-9.165, 0.808, 22.816], [-3.801, -0.507, 22.782], [-6.489, 2.817, 22.806], [-0.202, 3.033, 24.311], [-8.296, 2.36, 24.316], [-2.934, 1.052, 24.256], [-5.581, -0.936, 24.292], [-2.0, -0.054, 24.26], [-10.043, -0.745, 24.316], [-4.663, 3.277, 24.283], [-7.374, 1.257, 24.325], [-2.415, 3.164, 24.987], [-10.541, 2.469, 25.047], [-5.152, 1.192, 25.057], [-7.799, -0.875, 25.084]]}, "structure_relaxed_in_r2scan": {"lattice_angstrom": [[0.0, 5.327, 0.0], [-10.765, -2.664, 0.0], [-0.211, 0.011, 41.125]], "species": ["Sc", "Sc", "Sc", "Sc", "C", "C", "C", "C", "C", "C", "C", "C", "Sc", "Co", "Sc", "Sc", "Sc", "Sc", "C", "C", "C", "C", "C", "C", "C", "Si", "Si", "Si", "Si", "Si", "Si", "Si", "C", "C", "C", "C", "C", "C", "C", "Si", "Si", "Si", "Si", "Si", "Si", "Si", "C", "C", "C", "C", "C", "C", "C", "Si", "Si", "Si", "Si", "Si", "Si", "Si", "C", "C", "C", "C", "C", "C", "C", "Si", "Si", "Si", "Si", "Si", "Si", "Si", "C", "C", "C", "C", "C", "C", "C", "Si", "Si", "Si", "Si", "Si", "Si", "Si", "C", "C", "C", "C", "C", "C", "C", "Si", "Si", "Si", "Si", "Si", "Si", "Si", "C", "C", "C", "C", "C", "C", "C", "Si", "Si", "Si", "Si", "Si", "Si", "Si", "C", "C", "C", "C", "C", "C", "C", "Si", "Si", "Si", "Si", "Si", "Si", "Si", "C", "C", "C", "C", "C", "C", "C", "Si", "Si", "Si", "Si", "Si", "Si", "Si", "C", "C", "C", "Si", "C", "Sc", "Sc", "Sc", "Sc", "Sc", "Sc", "Sc", "Sc", "C", "C", "C", "C", "C", "C", "C", "C", "Co", "Co", "Co", "Co", "Sc", "Sc", "Sc", "Sc", "C", "C", "C", "C", "C", "C", "C", "C", "Sc", "Sc", "Sc", "Sc", "Sc", "Sc", "Sc", "Sc", "C", "C", "C", "C", "C", "C", "C", "C", "Co", "Co", "Co", "Co", "Sc", "Sc", "Sc", "Sc", "C", "C", "C", "C", "C", "C", "C", "C", "Sc", "Sc", "Sc", "Sc"], "cartesian_positions_angstrom": [[-2.323, 0.502, -14.649], [-4.898, 3.858, -14.576], [-10.27, -0.29, -14.578], [-7.695, 1.783, -14.554], [-2.308, 3.818, -13.912], [-9.8, 1.978, -13.86], [-8.042, -0.453, -13.807], [-4.644, 0.576, -13.832], [-7.042, -1.468, -13.7], [-0.055, 0.25, -13.659], [-5.167, 1.82, -13.706], [-1.764, 2.565, -13.63], [-6.36, 0.316, -12.357], [-6.158, 2.789, -12.228], [-8.942, -1.816, -12.166], [-0.049, 3.664, -12.076], [-1.455, 0.956, -12.018], [-3.288, 3.521, -11.971], [-7.636, 2.69, -10.464], [-9.235, -0.025, -10.458], [-4.674, 2.677, -10.438], [-1.561, 2.664, -10.437], [-3.053, -0.039, -10.425], [-10.746, 2.651, -10.439], [-6.148, 0.004, -10.245], [-9.163, 1.745, -9.82], [-3.143, 1.725, -9.794], [-6.155, 1.785, -9.759], [-7.669, -0.876, -9.751], [-10.739, -0.896, -9.764], [-1.541, 4.422, -9.732], [-4.643, -0.871, -9.738], [-9.214, 1.77, -7.909], [-3.086, 1.77, -7.897], [-0.008, 1.765, -7.882], [-1.527, 4.428, -7.863], [-7.704, -0.897, -7.858], [-6.155, 1.784, -7.856], [-4.6, -0.897, -7.851], [-10.75, 0.881, -7.253], [-7.684, 0.885, -7.243], [-9.228, -1.788, -7.247], [-1.546, 0.884, -7.251], [-4.622, 0.885, -7.239], [-3.076, 3.541, -7.239], [-6.153, 3.549, -7.232], [-1.541, 0.885, -5.356], [-9.232, -1.784, -5.352], [-10.759, 0.883, -5.357], [-6.152, 3.554, -5.341], [-7.692, 0.886, -5.348], [-3.072, 3.545, -5.348], [-4.612, 0.888, -5.346], [-10.766, -0.893, -4.727], [-7.692, -0.89, -4.724], [-9.226, 1.772, -4.722], [-4.613, -0.889, -4.723], [-6.152, 1.776, -4.724], [-1.535, 4.435, -4.727], [-3.076, 1.773, -4.722], [-10.765, -0.888, -2.836], [-7.69, -0.888, -2.836], [-9.227, 1.776, -2.836], [-4.614, -0.888, -2.836], [-6.152, 1.776, -2.836], [-1.538, 4.44, -2.836], [-3.076, 1.776, -2.836], [-9.227, 0.0, -2.205], [-6.152, 0.0, -2.205], [-7.69, 2.664, -2.205], [-3.076, 0.0, -2.205], [-4.614, 2.664, -2.205], [0.0, 0.0, -2.205], [-1.538, 2.664, -2.205], [-9.227, 0.0, -0.312], [-6.152, 0.0, -0.312], [-7.69, 2.664, -0.312], [-3.076, 0.0, -0.312], [-4.614, 2.664, -0.312], [0.0, 0.0, -0.312], [-1.538, 2.664, -0.312], [-10.765, -0.888, 0.312], [-7.69, -0.888, 0.312], [-9.227, 1.776, 0.312], [-4.614, -0.888, 0.312], [-6.152, 1.776, 0.312], [-1.538, 4.44, 0.312], [-3.076, 1.776, 0.312], [-10.765, -0.888, 2.199], [-7.69, -0.888, 2.199], [-9.227, 1.776, 2.199], [-4.614, -0.888, 2.199], [-6.152, 1.776, 2.199], [-1.538, 4.44, 2.199], [-3.076, 1.776, 2.199], [-1.538, 0.888, 2.83], [-9.227, -1.776, 2.83], [-10.765, 0.888, 2.83], [-6.152, 3.552, 2.83], [-7.69, 0.888, 2.83], [-3.076, 3.552, 2.83], [-4.614, 0.888, 2.83], [-1.537, 0.888, 4.735], [-9.232, -1.773, 4.727], [-10.765, 0.883, 4.727], [-6.157, 3.552, 4.713], [-7.693, 0.895, 4.719], [-3.069, 3.554, 4.725], [-4.608, 0.886, 4.722], [-10.766, -0.889, 5.367], [-7.693, -0.878, 5.342], [-9.235, 1.779, 5.351], [-4.618, -0.898, 5.332], [-6.148, 1.775, 5.334], [-1.526, 4.438, 5.358], [-3.075, 1.783, 5.352], [-6.148, 1.769, 7.21], [-4.621, -0.911, 7.209], [-7.692, -0.872, 7.221], [-9.238, 1.785, 7.237], [-3.077, 1.783, 7.25], [-1.518, 4.441, 7.261], [0.0, 1.781, 7.277], [-7.685, 2.671, 7.812], [-3.091, -0.016, 7.809], [-6.139, -0.005, 7.85], [-9.222, 0.017, 7.894], [-4.636, 2.649, 7.879], [-1.536, 2.667, 7.902], [-10.747, -2.645, 7.924], [-3.115, -0.04, 9.648], [-7.684, 2.676, 9.648], [-6.109, -0.018, 9.732], [-9.212, 0.046, 9.788], [-4.667, 2.62, 9.837], [-1.544, 2.678, 9.849], [-10.734, -2.608, 9.909], [-7.632, -0.905, 10.366], [-3.099, 1.701, 10.335], [-1.569, 4.501, 10.344], [-6.282, 1.725, 10.381], [-9.13, 1.818, 10.414], [-4.605, -0.926, 10.455], [-10.721, -0.774, 10.583], [-7.112, 1.58, 12.264], [-8.513, 1.918, 12.268], [-4.264, -0.903, 12.314], [-2.645, 0.174, 12.304], [-10.704, -0.546, 12.46], [-2.244, 2.879, 12.946], [-10.59, 2.418, 12.995], [-8.262, -0.706, 12.887], [-5.092, 1.181, 13.036], [-7.809, 1.874, 14.434], [-5.066, 3.866, 14.47], [-10.573, -0.21, 14.629], [-2.422, 0.423, 14.82], [-7.406, -1.334, 15.169], [-1.993, 2.581, 15.351], [-8.307, -0.234, 15.258], [-5.56, 1.764, 15.28], [-0.198, 0.352, 15.355], [-10.078, 1.914, 15.321], [-4.713, 0.611, 15.29], [-2.908, 3.648, 15.344], [-1.026, 1.521, 16.854], [-9.224, 0.786, 16.788], [-3.923, -0.609, 16.825], [-6.38, 2.918, 16.746], [-1.124, 4.16, 16.874], [-9.106, -1.882, 16.78], [-3.771, 2.093, 16.836], [-6.54, 0.23, 16.743], [-0.193, 0.386, 18.306], [-8.271, -0.276, 18.273], [-2.922, 3.696, 18.314], [-5.606, 1.712, 18.282], [-1.998, 2.582, 18.322], [-10.045, 1.934, 18.295], [-4.713, 0.589, 18.294], [-7.36, -1.383, 18.263], [-2.453, 0.476, 19.079], [-10.503, -0.177, 19.086], [-5.154, 3.817, 19.079], [-7.824, 1.831, 19.059], [-10.514, 2.485, 20.554], [-7.826, -0.842, 20.548], [-2.448, 3.149, 20.556], [-5.145, 1.157, 20.552], [-1.99, -0.071, 21.326], [-10.058, -0.74, 21.341], [-4.691, 3.261, 21.331], [-7.38, 1.261, 21.326], [-0.2, 3.046, 21.338], [-8.284, 2.38, 21.331], [-2.904, 1.048, 21.325], [-5.601, -0.946, 21.333], [-1.082, 4.167, 22.812], [-9.189, -1.863, 22.824], [-3.805, 2.157, 22.806], [-6.476, 0.158, 22.817], [-1.108, 1.498, 22.812], [-9.161, 0.8, 22.831], [-3.785, -0.509, 22.809], [-6.493, 2.822, 22.816], [-0.197, 3.022, 24.323], [-8.296, 2.365, 24.312], [-2.938, 1.061, 24.271], [-5.583, -0.938, 24.294], [-1.999, -0.044, 24.284], [-10.047, -0.761, 24.31], [-4.654, 3.29, 24.295], [-7.386, 1.247, 24.32], [-2.398, 3.166, 25.052], [-10.548, 2.457, 25.071], [-5.162, 1.202, 25.054], [-7.788, -0.882, 25.084]]}}, {"contact_face": "(001)", "contact_strains_percent": [0.4, -0.9], "area_angstrom2": 73.7, "formula": "C120Co10Sc39Si72", "electron_barrier_eV": 1.47, "hole_barrier_eV": 1.67, "interface_energy_J_per_m2": 1.69, "rough_electron_barrier_at_the_opposite_face_eV": 0.92, "k_mesh": [4, 4, 1], "largest_force_eV_per_angstrom": 0.065, "relaxation_settled": true, "thickest_mixed_layer_angstrom": 0.0, "contact_atoms": 89, "contact_atoms_over_3.6_angstrom_from_the_semiconductors": 57, "structure_from_the_learned_potential": {"lattice_angstrom": [[-1.538, 7.991, 0.0], [-9.227, 0.0, 0.0], [1.706, 0.547, 35.316]], "species": ["C", "C", "C", "C", "C", "C", "C", "C", "C", "C", "Sc", "Sc", "Sc", "Sc", "Sc", "Sc", "Sc", "Sc", "Sc", "C", "C", "C", "C", "C", "C", "C", "C", "C", "Si", "Si", "Si", "Si", "Si", "Si", "Si", "Si", "Si", "C", "C", "C", "C", "C", "C", "C", "C", "C", "Si", "Si", "Si", "Si", "Si", "Si", "Si", "Si", "Si", "C", "C", "C", "C", "C", "C", "C", "C", "C", "Si", "Si", "Si", "Si", "Si", "Si", "Si", "Si", "Si", "C", "C", "C", "C", "C", "C", "C", "C", "C", "Si", "Si", "Si", "Si", "Si", "Si", "Si", "Si", "Si", "C", "C", "C", "C", "C", "C", "C", "C", "C", "Si", "Si", "Si", "Si", "Si", "Si", "Si", "Si", "Si", "C", "C", "C", "C", "C", "C", "C", "C", "C", "Si", "Si", "Si", "Si", "Si", "Si", "Si", "Si", "Si", "C", "C", "C", "C", "C", "C", "C", "C", "C", "Si", "Si", "Si", "Si", "Si", "Si", "Si", "Si", "Si", "C", "C", "C", "C", "C", "C", "Si", "C", "C", "C", "Si", "Si", "Si", "Si", "Si", "Si", "Si", "Si", "C", "C", "C", "C", "C", "C", "C", "C", "Sc", "Sc", "Sc", "Sc", "Sc", "Sc", "Sc", "Sc", "Sc", "Sc", "C", "C", "C", "C", "C", "C", "C", "C", "C", "C", "Co", "Co", "Co", "Co", "Co", "Sc", "Sc", "Sc", "Sc", "Sc", "C", "C", "C", "C", "C", "C", "C", "C", "C", "C", "Sc", "Sc", "Sc", "Sc", "Sc", "Sc", "Sc", "Sc", "Sc", "Sc", "C", "C", "C", "C", "C", "C", "C", "C", "C", "C", "Co", "Co", "Co", "Co", "Co", "Sc", "Sc", "Sc", "Sc", "Sc"], "cartesian_positions_angstrom": [[-3.03, 4.607, -13.909], [-3.283, 7.88, -13.902], [-4.209, 1.121, -13.828], [-9.818, 3.361, -13.801], [-7.042, 5.922, -13.786], [-8.504, 6.549, -13.772], [-1.856, 7.716, -13.84], [-8.41, 2.774, -13.739], [-4.447, 4.744, -13.794], [-5.633, 1.681, -13.734], [-4.943, 6.705, -12.907], [-1.349, 5.798, -12.875], [-7.664, 0.733, -12.863], [-6.3, 3.754, -12.858], [-3.136, 3.548, -12.078], [-1.415, 0.874, -12.034], [-4.772, 1.0, -11.795], [-9.126, 3.48, -11.775], [-7.721, 6.234, -11.775], [-3.062, 0.004, -10.508], [-3.069, 5.284, -10.5], [-6.145, 5.329, -10.45], [-9.241, 5.329, -10.411], [-0.017, -0.001, -10.443], [-1.53, 2.655, -10.41], [-4.63, 2.687, -10.402], [-6.196, 0.021, -10.384], [-7.676, 2.657, -10.359], [-3.078, 7.039, -9.843], [-4.633, 4.465, -9.802], [-6.096, 7.087, -9.753], [-9.294, 7.13, -9.75], [-1.558, 4.469, -9.754], [-3.056, 1.782, -9.736], [-7.631, 4.422, -9.703], [-6.197, 1.807, -9.7], [-9.197, 1.722, -9.712], [-3.08, 7.093, -7.926], [-4.612, 4.442, -7.899], [-6.149, 7.106, -7.883], [-9.237, 7.104, -7.875], [-1.54, 4.434, -7.879], [-3.076, 1.766, -7.873], [-7.688, 4.445, -7.848], [-6.148, 1.777, -7.844], [-9.229, 1.77, -7.852], [-4.607, 6.21, -7.249], [-1.548, 6.213, -7.244], [-3.08, 3.553, -7.244], [-1.539, 0.867, -7.244], [-7.694, 6.224, -7.236], [-4.612, 0.884, -7.229], [-9.232, 3.551, -7.229], [-6.14, 3.558, -7.222], [-7.689, 0.883, -7.216], [-1.542, 6.215, -5.357], [-1.539, 0.881, -5.358], [-3.077, 3.549, -5.358], [-7.689, 6.219, -5.353], [-7.689, 0.887, -5.341], [-9.229, 3.551, -5.349], [-4.612, 6.214, -5.36], [-4.611, 0.886, -5.349], [-6.148, 3.554, -5.344], [-9.23, 7.101, -4.718], [-9.23, 1.774, -4.72], [-1.54, 4.439, -4.722], [-6.149, 7.102, -4.72], [-6.15, 1.776, -4.716], [-7.69, 4.441, -4.72], [-3.077, 7.101, -4.72], [-3.074, 1.774, -4.722], [-4.611, 4.44, -4.719], [-9.227, 7.103, -2.836], [-9.227, 1.776, -2.836], [-1.538, 4.44, -2.836], [-6.152, 7.103, -2.836], [-6.152, 1.776, -2.836], [-7.69, 4.44, -2.836], [-3.076, 7.103, -2.836], [-3.076, 1.776, -2.836], [-4.614, 4.44, -2.836], [-6.152, 0.0, -2.205], [-7.69, 2.664, -2.205], [-9.227, 5.327, -2.205], [-3.076, 0.0, -2.205], [-4.614, 2.664, -2.205], [-6.152, 5.327, -2.205], [0.0, 0.0, -2.205], [-1.538, 2.664, -2.205], [-3.076, 5.327, -2.205], [-6.152, 0.0, -0.312], [-7.69, 2.664, -0.312], [-9.227, 5.327, -0.312], [-3.076, 0.0, -0.312], [-4.614, 2.664, -0.312], [-6.152, 5.327, -0.312], [0.0, 0.0, -0.312], [-1.538, 2.664, -0.312], [-3.076, 5.327, -0.312], [-9.227, 7.103, 0.312], [-9.227, 1.776, 0.312], [-1.538, 4.44, 0.312], [-6.152, 7.103, 0.312], [-6.152, 1.776, 0.312], [-7.69, 4.44, 0.312], [-3.076, 7.103, 0.312], [-3.076, 1.776, 0.312], [-4.614, 4.44, 0.312], [-9.227, 7.103, 2.199], [-9.227, 1.776, 2.199], [-1.538, 4.44, 2.199], [-6.152, 7.103, 2.199], [-6.152, 1.776, 2.199], [-7.69, 4.44, 2.199], [-3.076, 7.103, 2.199], [-3.076, 1.776, 2.199], [-4.614, 4.44, 2.199], [-1.538, 6.215, 2.83], [-1.538, 0.888, 2.83], [-3.076, 3.552, 2.83], [-7.69, 6.215, 2.83], [-7.69, 0.888, 2.83], [-9.227, 3.552, 2.83], [-4.614, 6.215, 2.83], [-4.614, 0.888, 2.83], [-6.152, 3.552, 2.83], [-1.539, 6.247, 4.738], [-1.531, 0.883, 4.709], [-3.102, 3.567, 4.698], [-7.686, 6.199, 4.76], [-7.663, 0.877, 4.736], [-9.226, 3.563, 4.705], [-4.589, 6.212, 4.756], [-4.627, 0.886, 4.709], [-6.164, 3.544, 4.798], [-9.221, 7.099, 5.385], [-9.21, 1.78, 5.284], [-1.553, 4.451, 5.264], [-6.133, 7.105, 5.319], [-6.146, 1.754, 5.413], [-7.716, 4.427, 5.423], [-3.065, 7.128, 5.4], [-3.081, 1.782, 5.255], [-4.624, 4.439, 5.391], [-3.07, 1.806, 7.077], [-1.601, 4.448, 7.088], [-9.191, 1.792, 7.11], [-6.084, 7.105, 7.169], [-9.233, 7.081, 7.323], [-4.646, 4.434, 7.37], [-1.525, 2.665, 7.668], [-7.751, 4.418, 7.41], [-6.126, 1.715, 7.403], [-3.058, 7.157, 7.433], [-3.104, 0.146, 7.871], [-7.602, 7.842, 7.898], [-4.523, 2.622, 7.876], [-9.419, 5.275, 7.924], [-3.051, 5.296, 7.874], [-6.191, 5.385, 7.909], [-9.161, 0.132, 7.929], [-7.746, 2.588, 8.002], [-7.045, 7.193, 9.692], [-3.244, 1.04, 9.709], [-6.34, 5.921, 9.699], [-4.012, 2.242, 9.686], [-2.573, 5.118, 9.683], [-1.146, 5.191, 9.734], [-8.95, 0.769, 9.74], [-8.099, 2.022, 9.793], [-3.183, 7.585, 10.285], [-4.573, 4.386, 10.295], [-5.951, 1.178, 10.352], [-0.961, 2.793, 10.326], [-8.684, 6.072, 10.58], [-7.386, 3.506, 11.776], [-6.046, 6.778, 11.777], [-3.349, 1.892, 11.856], [-2.048, 5.194, 11.898], [-8.531, 0.526, 11.937], [-5.368, 4.606, 12.573], [-2.748, 7.322, 12.612], [-4.099, 7.794, 12.598], [-4.024, 4.118, 12.592], [-6.565, 1.49, 12.623], [-5.246, 0.913, 12.616], [-9.299, 2.57, 12.622], [-1.425, 3.052, 12.626], [-8.009, 5.682, 12.667], [-9.346, 6.31, 12.692], [-1.446, 6.802, 14.111], [-3.912, 0.37, 14.078], [-7.916, 2.031, 14.094], [-2.715, 3.576, 14.078], [-6.691, 5.158, 14.063], [-1.323, 1.191, 14.111], [-5.304, 2.786, 14.094], [-9.315, 4.394, 14.106], [-4.078, 5.968, 14.093], [-8.046, 7.579, 14.101], [-9.352, 6.26, 15.584], [-4.139, 7.839, 15.566], [-6.586, 1.472, 15.572], [-1.373, 3.052, 15.563], [-5.367, 4.654, 15.564], [-2.792, 7.308, 15.567], [-5.247, 0.921, 15.57], [-9.246, 2.53, 15.568], [-4.027, 4.109, 15.569], [-8.014, 5.715, 15.579], [-8.527, 0.394, 16.335], [-3.315, 1.985, 16.337], [-7.3, 3.588, 16.342], [-2.083, 5.182, 16.339], [-6.075, 6.774, 16.335], [-3.483, 7.577, 17.815], [-5.91, 1.198, 17.834], [-0.696, 2.789, 17.804], [-4.703, 4.371, 17.831], [-8.669, 5.983, 17.826], [-9.195, 0.686, 18.546], [-3.98, 2.251, 18.613], [-7.953, 3.877, 18.587], [-2.776, 5.404, 18.576], [-6.729, 7.062, 18.607], [-2.659, 1.7, 18.58], [-6.631, 3.326, 18.614], [-1.416, 4.89, 18.553], [-5.418, 6.498, 18.605], [-7.835, 0.171, 18.567], [-1.324, 1.14, 20.025], [-5.312, 2.787, 20.119], [-9.291, 4.441, 20.042], [-4.099, 5.905, 20.075], [-8.048, 7.658, 20.069], [-2.617, 3.529, 20.093], [-6.724, 5.208, 20.181], [-1.462, 6.789, 19.91], [-3.889, 0.363, 20.172], [-8.003, 2.048, 20.084]]}, "structure_relaxed_in_r2scan": {"lattice_angstrom": [[-1.538, 7.991, 0.0], [-9.227, 0.0, 0.0], [1.634, 0.504, 35.388]], "species": ["C", "C", "C", "C", "C", "C", "C", "C", "C", "C", "Sc", "Sc", "Sc", "Sc", "Sc", "Sc", "Sc", "Sc", "Sc", "C", "C", "C", "C", "C", "C", "C", "C", "C", "Si", "Si", "Si", "Si", "Si", "Si", "Si", "Si", "Si", "C", "C", "C", "C", "C", "C", "C", "C", "C", "Si", "Si", "Si", "Si", "Si", "Si", "Si", "Si", "Si", "C", "C", "C", "C", "C", "C", "C", "C", "C", "Si", "Si", "Si", "Si", "Si", "Si", "Si", "Si", "Si", "C", "C", "C", "C", "C", "C", "C", "C", "C", "Si", "Si", "Si", "Si", "Si", "Si", "Si", "Si", "Si", "C", "C", "C", "C", "C", "C", "C", "C", "C", "Si", "Si", "Si", "Si", "Si", "Si", "Si", "Si", "Si", "C", "C", "C", "C", "C", "C", "C", "C", "C", "Si", "Si", "Si", "Si", "Si", "Si", "Si", "Si", "Si", "C", "C", "C", "C", "C", "C", "C", "C", "C", "Si", "Si", "Si", "Si", "Si", "Si", "Si", "Si", "Si", "C", "C", "C", "C", "C", "C", "Si", "C", "C", "C", "Si", "Si", "Si", "Si", "Si", "Si", "Si", "Si", "C", "C", "C", "C", "C", "C", "C", "C", "Sc", "Sc", "Sc", "Sc", "Sc", "Sc", "Sc", "Sc", "Sc", "Sc", "C", "C", "C", "C", "C", "C", "C", "C", "C", "C", "Co", "Co", "Co", "Co", "Co", "Sc", "Sc", "Sc", "Sc", "Sc", "C", "C", "C", "C", "C", "C", "C", "C", "C", "C", "Sc", "Sc", "Sc", "Sc", "Sc", "Sc", "Sc", "Sc", "Sc", "Sc", "C", "C", "C", "C", "C", "C", "C", "C", "C", "C", "Co", "Co", "Co", "Co", "Co", "Sc", "Sc", "Sc", "Sc", "Sc"], "cartesian_positions_angstrom": [[-2.951, 4.588, -13.96], [-3.262, 7.93, -13.96], [-4.172, 1.123, -13.857], [-9.738, 3.442, -13.859], [-7.004, 5.977, -13.829], [-8.435, 6.563, -13.832], [-1.827, 7.738, -13.87], [-8.351, 2.835, -13.781], [-4.38, 4.756, -13.831], [-5.59, 1.682, -13.784], [-4.924, 6.765, -13.054], [-1.25, 5.747, -13.062], [-7.621, 0.726, -13.043], [-6.24, 3.788, -13.0], [-3.14, 3.586, -12.117], [-1.373, 0.82, -12.063], [-4.786, 1.013, -11.824], [-9.079, 3.439, -11.798], [-7.689, 6.211, -11.798], [-3.074, 0.01, -10.506], [-3.077, 5.289, -10.47], [-6.162, 5.323, -10.416], [-9.249, 5.32, -10.422], [-0.021, 0.008, -10.412], [-1.54, 2.654, -10.436], [-4.628, 2.682, -10.402], [-6.193, 0.017, -10.391], [-7.691, 2.659, -10.322], [-3.08, 7.042, -9.843], [-4.636, 4.461, -9.806], [-6.104, 7.09, -9.766], [-9.294, 7.124, -9.778], [-1.56, 4.466, -9.775], [-3.06, 1.781, -9.756], [-7.647, 4.423, -9.703], [-6.203, 1.799, -9.719], [-9.212, 1.725, -9.712], [-3.088, 7.094, -7.914], [-4.618, 4.439, -7.89], [-6.15, 7.108, -7.88], [-9.237, 7.1, -7.881], [-1.541, 4.43, -7.881], [-3.076, 1.768, -7.877], [-7.696, 4.446, -7.838], [-6.15, 1.774, -7.847], [-9.237, 1.775, -7.842], [-4.612, 6.208, -7.252], [-1.549, 6.212, -7.256], [-3.083, 3.553, -7.252], [-1.543, 0.869, -7.246], [-7.697, 6.225, -7.243], [-4.615, 0.886, -7.237], [-9.238, 3.552, -7.23], [-6.145, 3.555, -7.23], [-7.692, 0.881, -7.23], [-1.543, 6.214, -5.357], [-1.542, 0.881, -5.351], [-3.078, 3.548, -5.354], [-7.69, 6.22, -5.349], [-7.691, 0.886, -5.342], [-9.231, 3.552, -5.342], [-4.615, 6.213, -5.354], [-4.612, 0.886, -5.347], [-6.152, 3.552, -5.341], [-9.231, 7.102, -4.723], [-9.232, 1.774, -4.722], [-1.542, 4.439, -4.724], [-6.151, 7.102, -4.722], [-6.152, 1.775, -4.721], [-7.691, 4.442, -4.722], [-3.079, 7.1, -4.723], [-3.076, 1.774, -4.723], [-4.613, 4.439, -4.723], [-9.227, 7.103, -2.836], [-9.227, 1.776, -2.836], [-1.538, 4.44, -2.836], [-6.152, 7.103, -2.836], [-6.152, 1.776, -2.836], [-7.69, 4.44, -2.836], [-3.076, 7.103, -2.836], [-3.076, 1.776, -2.836], [-4.614, 4.44, -2.836], [-6.152, 0.0, -2.205], [-7.69, 2.664, -2.205], [-9.227, 5.327, -2.205], [-3.076, 0.0, -2.205], [-4.614, 2.664, -2.205], [-6.152, 5.327, -2.205], [0.0, 0.0, -2.205], [-1.538, 2.664, -2.205], [-3.076, 5.327, -2.205], [-6.152, 0.0, -0.312], [-7.69, 2.664, -0.312], [-9.227, 5.327, -0.312], [-3.076, 0.0, -0.312], [-4.614, 2.664, -0.312], [-6.152, 5.327, -0.312], [0.0, 0.0, -0.312], [-1.538, 2.664, -0.312], [-3.076, 5.327, -0.312], [-9.227, 7.103, 0.312], [-9.227, 1.776, 0.312], [-1.538, 4.44, 0.312], [-6.152, 7.103, 0.312], [-6.152, 1.776, 0.312], [-7.69, 4.44, 0.312], [-3.076, 7.103, 0.312], [-3.076, 1.776, 0.312], [-4.614, 4.44, 0.312], [-9.227, 7.103, 2.199], [-9.227, 1.776, 2.199], [-1.538, 4.44, 2.199], [-6.152, 7.103, 2.199], [-6.152, 1.776, 2.199], [-7.69, 4.44, 2.199], [-3.076, 7.103, 2.199], [-3.076, 1.776, 2.199], [-4.614, 4.44, 2.199], [-1.538, 6.215, 2.83], [-1.538, 0.888, 2.83], [-3.076, 3.552, 2.83], [-7.69, 6.215, 2.83], [-7.69, 0.888, 2.83], [-9.227, 3.552, 2.83], [-4.614, 6.215, 2.83], [-4.614, 0.888, 2.83], [-6.152, 3.552, 2.83], [-1.537, 6.24, 4.728], [-1.529, 0.885, 4.704], [-3.096, 3.568, 4.691], [-7.683, 6.206, 4.746], [-7.666, 0.878, 4.719], [-9.221, 3.56, 4.701], [-4.589, 6.215, 4.744], [-4.619, 0.892, 4.697], [-6.16, 3.545, 4.779], [-9.221, 7.103, 5.377], [-9.208, 1.778, 5.301], [-1.546, 4.444, 5.281], [-6.13, 7.115, 5.316], [-6.145, 1.754, 5.403], [-7.708, 4.434, 5.417], [-3.062, 7.129, 5.402], [-3.073, 1.789, 5.268], [-4.621, 4.44, 5.387], [-3.068, 1.814, 7.078], [-1.586, 4.44, 7.095], [-9.186, 1.791, 7.11], [-6.08, 7.118, 7.157], [-9.226, 7.09, 7.299], [-4.64, 4.439, 7.342], [-1.515, 2.653, 7.765], [-7.733, 4.439, 7.389], [-6.134, 1.725, 7.37], [-3.048, 7.159, 7.429], [-3.1, 0.153, 7.864], [-7.604, 7.85, 7.886], [-4.538, 2.62, 7.864], [-9.395, 5.289, 7.885], [-3.043, 5.291, 7.866], [-6.171, 5.401, 7.909], [-9.137, 0.143, 7.942], [-7.746, 2.608, 7.989], [-7.052, 7.196, 9.695], [-3.223, 1.103, 9.726], [-6.245, 5.968, 9.7], [-4.047, 2.27, 9.702], [-2.59, 5.065, 9.684], [-1.193, 5.22, 9.771], [-8.851, 0.744, 9.787], [-8.075, 2.123, 9.803], [-3.197, 7.61, 10.341], [-4.606, 4.409, 10.381], [-5.993, 1.17, 10.409], [-0.963, 2.753, 10.365], [-8.731, 6.102, 10.573], [-7.437, 3.478, 11.783], [-6.099, 6.75, 11.777], [-3.379, 1.896, 11.87], [-2.058, 5.165, 11.913], [-8.551, 0.479, 11.989], [-5.385, 4.596, 12.604], [-2.771, 7.282, 12.651], [-4.115, 7.784, 12.616], [-4.036, 4.106, 12.644], [-6.593, 1.447, 12.651], [-5.252, 0.913, 12.652], [-9.333, 2.521, 12.652], [-1.455, 3.042, 12.664], [-8.029, 5.68, 12.679], [-9.366, 6.287, 12.709], [-1.473, 6.768, 14.144], [-3.936, 0.346, 14.108], [-7.931, 2.005, 14.136], [-2.743, 3.564, 14.121], [-6.712, 5.134, 14.097], [-1.346, 1.182, 14.117], [-5.328, 2.774, 14.096], [-9.339, 4.369, 14.115], [-4.106, 5.96, 14.096], [-8.064, 7.562, 14.111], [-9.373, 6.241, 15.597], [-4.154, 7.824, 15.584], [-6.603, 1.448, 15.592], [-1.395, 3.032, 15.592], [-5.388, 4.626, 15.586], [-2.811, 7.298, 15.588], [-5.271, 0.898, 15.59], [-9.265, 2.514, 15.595], [-4.05, 4.097, 15.589], [-8.036, 5.699, 15.594], [-8.55, 0.38, 16.357], [-3.336, 1.965, 16.355], [-7.321, 3.575, 16.362], [-2.106, 5.162, 16.361], [-6.091, 6.756, 16.362], [-3.493, 7.561, 17.836], [-5.937, 1.181, 17.853], [-0.712, 2.772, 17.826], [-4.713, 4.358, 17.846], [-8.695, 5.972, 17.84], [-9.218, 0.66, 18.576], [-3.998, 2.232, 18.634], [-7.968, 3.856, 18.612], [-2.787, 5.393, 18.595], [-6.75, 7.044, 18.623], [-2.682, 1.689, 18.605], [-6.656, 3.31, 18.638], [-1.43, 4.885, 18.576], [-5.432, 6.49, 18.621], [-7.864, 0.146, 18.589], [-1.341, 1.133, 20.037], [-5.326, 2.784, 20.106], [-9.303, 4.413, 20.042], [-4.118, 5.879, 20.07], [-8.069, 7.642, 20.059], [-2.624, 3.507, 20.149], [-6.729, 5.205, 20.189], [-1.48, 6.765, 19.96], [-3.902, 0.345, 20.189], [-8.03, 2.036, 20.152]]}}, {"contact_face": "(001)", "contact_strains_percent": [2.7, -5.7], "area_angstrom2": 57.4, "formula": "C109Co9Sc37Si64", "electron_barrier_eV": 1.01, "hole_barrier_eV": 2.12, "interface_energy_J_per_m2": 1.01, "rough_electron_barrier_at_the_opposite_face_eV": 0.97, "k_mesh": [4, 4, 1], "largest_force_eV_per_angstrom": 0.046, "relaxation_settled": true, "thickest_mixed_layer_angstrom": 0.0, "contact_atoms": 92, "contact_atoms_over_3.6_angstrom_from_the_semiconductors": 64, "structure_from_the_learned_potential": {"lattice_angstrom": [[-1.538, 7.991, 0.0], [-6.152, -5.327, 0.0], [-1.406, 3.124, 40.923]], "species": ["Sc", "Sc", "Sc", "Sc", "C", "C", "C", "C", "C", "C", "C", "C", "Co", "Sc", "Sc", "Sc", "Sc", "Sc", "C", "C", "C", "C", "C", "C", "C", "Si", "Si", "Si", "Si", "Si", "Si", "Si", "C", "C", "C", "C", "C", "C", "C", "Si", "Si", "Si", "Si", "Si", "Si", "Si", "C", "C", "C", "C", "C", "C", "C", "Si", "Si", "Si", "Si", "Si", "Si", "Si", "C", "C", "C", "C", "C", "C", "C", "Si", "Si", "Si", "Si", "Si", "Si", "Si", "C", "C", "C", "C", "C", "C", "C", "Si", "Si", "Si", "Si", "Si", "Si", "Si", "C", "C", "C", "C", "C", "C", "C", "Si", "Si", "Si", "Si", "Si", "Si", "Si", "C", "C", "C", "C", "C", "C", "C", "Si", "Si", "Si", "Si", "Si", "Si", "Si", "C", "C", "C", "C", "C", "C", "C", "Si", "Si", "Si", "Si", "Si", "Si", "Si", "C", "C", "C", "C", "C", "C", "C", "Si", "Si", "Si", "Si", "Si", "Si", "Si", "C", "C", "C", "C", "Si", "C", "C", "Sc", "Sc", "Sc", "Sc", "Sc", "Sc", "Sc", "Sc", "C", "C", "C", "C", "C", "C", "C", "C", "Co", "Co", "Co", "Co", "Sc", "Sc", "Sc", "Sc", "C", "C", "C", "C", "C", "C", "C", "C", "Sc", "Sc", "Sc", "Sc", "Sc", "Sc", "Sc", "Sc", "C", "C", "C", "C", "C", "C", "C", "C", "Co", "Co", "Co", "Co", "Sc", "Sc", "Sc", "Sc", "C", "C", "C", "C", "C", "C", "C", "C", "Sc", "Sc", "Sc", "Sc"], "cartesian_positions_angstrom": [[-3.471, 5.212, -14.549], [-6.227, 0.6, -14.512], [-2.866, 1.064, -14.419], [-5.383, -3.692, -14.388], [-4.632, -1.749, -13.784], [-1.892, 7.666, -13.833], [-4.675, 3.607, -13.793], [-1.413, 2.75, -13.604], [-4.844, 2.276, -13.61], [-1.576, 4.263, -13.566], [-4.483, -0.411, -13.558], [-1.614, -0.799, -13.396], [-4.578, 1.002, -12.143], [-3.163, 3.356, -12.11], [-6.098, -1.662, -12.066], [-3.114, -1.631, -12.042], [-1.556, 6.215, -12.01], [-1.353, 0.929, -11.964], [-3.095, 5.311, -10.463], [-6.154, 0.023, -10.434], [-3.079, 0.021, -10.42], [-4.586, 2.61, -10.42], [-4.618, -2.602, -10.412], [-1.527, 2.658, -10.403], [-1.545, 7.978, -10.39], [-4.661, 4.417, -9.824], [-6.128, 1.799, -9.785], [-1.555, 4.424, -9.757], [-6.097, -3.55, -9.747], [-4.621, -0.843, -9.728], [-1.538, -0.9, -9.726], [-3.08, 1.762, -9.721], [-4.617, 4.429, -7.914], [-6.152, 1.774, -7.885], [-1.54, 4.443, -7.881], [-6.148, -3.552, -7.869], [-4.617, -0.879, -7.86], [-1.548, -0.898, -7.861], [-3.065, 1.77, -7.854], [-3.082, 3.552, -7.246], [-6.148, 3.545, -7.244], [-3.084, -1.789, -7.244], [-1.532, 6.216, -7.242], [-6.153, -1.776, -7.237], [-4.617, 0.894, -7.228], [-1.532, 0.885, -7.23], [-1.535, 0.885, -5.347], [-3.077, 3.554, -5.356], [-6.154, -1.776, -5.351], [-1.536, 6.215, -5.354], [-3.078, -1.781, -5.354], [-4.614, 0.89, -5.345], [-6.149, 3.551, -5.354], [-6.15, -3.553, -4.722], [-1.539, 4.44, -4.722], [-4.615, -0.889, -4.722], [-6.152, 1.776, -4.72], [-1.538, -0.892, -4.723], [-3.075, 1.776, -4.722], [-4.614, 4.438, -4.721], [-6.152, -3.552, -2.836], [-1.538, 4.44, -2.836], [-4.614, -0.888, -2.836], [-6.152, 1.776, -2.836], [-1.538, -0.888, -2.836], [-3.076, 1.776, -2.836], [-4.614, 4.44, -2.836], [-4.614, -2.664, -2.205], [-6.152, 0.0, -2.205], [-3.076, 0.0, -2.205], [-4.614, 2.664, -2.205], [0.0, 0.0, -2.205], [-1.538, 2.664, -2.205], [-3.076, 5.327, -2.205], [-4.614, -2.664, -0.312], [-6.152, 0.0, -0.312], [-3.076, 0.0, -0.312], [-4.614, 2.664, -0.312], [0.0, 0.0, -0.312], [-1.538, 2.664, -0.312], [-3.076, 5.327, -0.312], [-6.152, -3.552, 0.312], [-1.538, 4.44, 0.312], [-4.614, -0.888, 0.312], [-6.152, 1.776, 0.312], [-1.538, -0.888, 0.312], [-3.076, 1.776, 0.312], [-4.614, 4.44, 0.312], [-6.152, -3.552, 2.199], [-1.538, 4.44, 2.199], [-4.614, -0.888, 2.199], [-6.152, 1.776, 2.199], [-1.538, -0.888, 2.199], [-3.076, 1.776, 2.199], [-4.614, 4.44, 2.199], [-1.538, 0.888, 2.83], [-3.076, 3.552, 2.83], [-6.152, -1.776, 2.83], [-1.538, 6.215, 2.83], [-3.076, -1.776, 2.83], [-4.614, 0.888, 2.83], [-6.152, 3.552, 2.83], [-1.535, 0.892, 4.738], [-3.084, 3.56, 4.732], [-6.16, -1.776, 4.726], [-1.529, 6.212, 4.723], [-3.071, -1.782, 4.728], [-4.607, 0.884, 4.725], [-6.15, 3.558, 4.738], [-6.149, -3.541, 5.36], [-1.546, 4.439, 5.352], [-4.615, -0.902, 5.33], [-6.142, 1.777, 5.336], [-1.527, -0.896, 5.333], [-3.079, 1.788, 5.343], [-4.617, 4.442, 5.377], [-4.612, -0.912, 7.21], [-1.521, -0.899, 7.218], [-6.14, 1.773, 7.222], [-3.091, 1.801, 7.238], [-1.55, 4.437, 7.256], [-6.145, -3.528, 7.273], [-4.619, 4.442, 7.307], [-3.076, 0.002, 7.76], [-6.137, -0.012, 7.818], [-7.67, 2.671, 7.824], [-1.551, 2.665, 7.89], [-3.074, 5.329, 7.909], [-4.64, 2.66, 7.916], [-4.606, -2.651, 7.946], [-3.071, 0.01, 9.586], [-6.118, -0.049, 9.676], [-7.659, 2.69, 9.691], [-1.573, 2.649, 9.83], [-4.689, 2.625, 9.879], [-3.059, 5.336, 9.879], [-4.585, -2.635, 9.946], [-1.538, -0.79, 10.229], [-3.133, 1.7, 10.333], [-4.528, -0.784, 10.386], [-6.297, 1.636, 10.396], [-1.458, 4.433, 10.388], [-6.154, -3.565, 10.46], [-4.586, 4.392, 10.6], [-3.304, 1.093, 12.158], [-4.023, -0.22, 12.196], [-1.1, 4.811, 12.202], [-6.853, 0.876, 12.239], [-1.521, 0.396, 12.27], [-6.328, -3.69, 12.309], [-4.441, 4.288, 12.474], [-2.992, 5.937, 12.699], [-4.742, -2.235, 12.877], [-5.237, 2.122, 12.919], [-2.061, 2.908, 12.916], [-3.358, 0.203, 14.353], [-6.738, -0.211, 14.377], [-6.164, -4.476, 14.441], [-4.246, 4.253, 14.647], [-2.696, 5.92, 15.197], [-5.212, 1.276, 15.199], [-5.704, 2.597, 15.22], [-4.891, -1.388, 15.191], [-2.138, 3.34, 15.215], [-4.694, -2.781, 15.225], [-1.902, 1.952, 15.194], [-1.436, -0.732, 15.343], [-5.959, 3.915, 16.718], [-5.082, -0.06, 16.676], [-1.666, 0.608, 16.683], [-2.403, 4.61, 16.694], [-7.212, 1.582, 16.74], [-6.48, -2.365, 16.696], [-3.053, -1.73, 16.741], [-3.758, 2.258, 16.721], [-4.63, -2.765, 18.184], [-5.356, 1.236, 18.176], [-1.914, 1.908, 18.18], [-2.687, 5.906, 18.168], [-5.644, 2.629, 18.182], [-4.876, -1.363, 18.18], [-1.419, -0.692, 18.178], [-2.174, 3.304, 18.181], [-6.101, -4.392, 18.977], [-6.849, -0.396, 18.98], [-3.394, 0.271, 18.98], [-4.168, 4.264, 18.967], [-5.518, 1.935, 20.432], [-4.739, -2.061, 20.434], [-2.82, 6.596, 20.429], [-2.055, 2.603, 20.441], [-5.955, -5.089, 21.238], [-6.722, -1.09, 21.233], [-3.257, -0.423, 21.234], [-4.039, 3.573, 21.229], [-6.994, 0.302, 21.238], [-6.22, -3.698, 21.231], [-4.296, 4.965, 21.231], [-3.532, 0.967, 21.232], [-7.25, 1.599, 22.723], [-6.459, -2.391, 22.693], [-2.99, -1.72, 22.711], [-3.804, 2.269, 22.697], [-2.446, 4.614, 22.701], [-1.663, 0.592, 22.712], [-5.898, 3.934, 22.708], [-5.13, -0.059, 22.698], [-5.962, -5.079, 24.197], [-6.707, -1.096, 24.188], [-3.227, -0.416, 24.174], [-4.053, 3.571, 24.195], [-7.004, 0.28, 24.215], [-6.223, -3.683, 24.164], [-4.293, 4.963, 24.211], [-3.557, 0.968, 24.159], [-2.8, 6.563, 25.056], [-2.067, 2.623, 24.852], [-4.703, -2.041, 24.926], [-5.578, 1.926, 24.971]]}, "structure_relaxed_in_r2scan": {"lattice_angstrom": [[-1.538, 7.991, 0.0], [-6.152, -5.327, 0.0], [-1.385, 3.124, 40.921]], "species": ["Sc", "Sc", "Sc", "Sc", "C", "C", "C", "C", "C", "C", "C", "C", "Co", "Sc", "Sc", "Sc", "Sc", "Sc", "C", "C", "C", "C", "C", "C", "C", "Si", "Si", "Si", "Si", "Si", "Si", "Si", "C", "C", "C", "C", "C", "C", "C", "Si", "Si", "Si", "Si", "Si", "Si", "Si", "C", "C", "C", "C", "C", "C", "C", "Si", "Si", "Si", "Si", "Si", "Si", "Si", "C", "C", "C", "C", "C", "C", "C", "Si", "Si", "Si", "Si", "Si", "Si", "Si", "C", "C", "C", "C", "C", "C", "C", "Si", "Si", "Si", "Si", "Si", "Si", "Si", "C", "C", "C", "C", "C", "C", "C", "Si", "Si", "Si", "Si", "Si", "Si", "Si", "C", "C", "C", "C", "C", "C", "C", "Si", "Si", "Si", "Si", "Si", "Si", "Si", "C", "C", "C", "C", "C", "C", "C", "Si", "Si", "Si", "Si", "Si", "Si", "Si", "C", "C", "C", "C", "C", "C", "C", "Si", "Si", "Si", "Si", "Si", "Si", "Si", "C", "C", "C", "C", "Si", "C", "C", "Sc", "Sc", "Sc", "Sc", "Sc", "Sc", "Sc", "Sc", "C", "C", "C", "C", "C", "C", "C", "C", "Co", "Co", "Co", "Co", "Sc", "Sc", "Sc", "Sc", "C", "C", "C", "C", "C", "C", "C", "C", "Sc", "Sc", "Sc", "Sc", "Sc", "Sc", "Sc", "Sc", "C", "C", "C", "C", "C", "C", "C", "C", "Co", "Co", "Co", "Co", "Sc", "Sc", "Sc", "Sc", "C", "C", "C", "C", "C", "C", "C", "C", "Sc", "Sc", "Sc", "Sc"], "cartesian_positions_angstrom": [[-3.496, 5.191, -14.531], [-6.206, 0.564, -14.528], [-2.881, 1.048, -14.42], [-5.389, -3.739, -14.361], [-4.589, -1.786, -13.785], [-1.901, 7.682, -13.817], [-4.686, 3.574, -13.774], [-1.396, 2.739, -13.582], [-4.85, 2.24, -13.586], [-1.571, 4.257, -13.566], [-4.445, -0.435, -13.616], [-1.623, -0.821, -13.37], [-4.601, 0.994, -12.086], [-3.163, 3.358, -12.129], [-6.065, -1.658, -12.107], [-3.096, -1.621, -12.045], [-1.545, 6.246, -12.045], [-1.355, 0.924, -11.996], [-3.086, 5.31, -10.464], [-6.142, 0.026, -10.442], [-3.086, 0.022, -10.412], [-4.582, 2.603, -10.419], [-4.624, -2.613, -10.416], [-1.524, 2.662, -10.403], [-1.548, 7.982, -10.382], [-4.654, 4.415, -9.832], [-6.128, 1.806, -9.79], [-1.547, 4.43, -9.774], [-6.103, -3.547, -9.756], [-4.62, -0.852, -9.735], [-1.536, -0.896, -9.745], [-3.074, 1.766, -9.729], [-4.616, 4.429, -7.91], [-6.15, 1.776, -7.881], [-1.536, 4.447, -7.884], [-6.147, -3.552, -7.867], [-4.618, -0.877, -7.857], [-1.551, -0.896, -7.865], [-3.064, 1.773, -7.85], [-3.078, 3.555, -7.253], [-6.147, 3.547, -7.248], [-3.085, -1.788, -7.249], [-1.533, 6.219, -7.248], [-6.153, -1.775, -7.242], [-4.615, 0.896, -7.232], [-1.533, 0.887, -7.235], [-1.535, 0.885, -5.344], [-3.076, 3.556, -5.355], [-6.155, -1.776, -5.348], [-1.538, 6.216, -5.351], [-3.079, -1.781, -5.352], [-4.614, 0.89, -5.341], [-6.15, 3.552, -5.351], [-6.15, -3.553, -4.724], [-1.539, 4.441, -4.725], [-4.615, -0.888, -4.725], [-6.152, 1.777, -4.723], [-1.539, -0.891, -4.725], [-3.075, 1.778, -4.725], [-4.614, 4.438, -4.724], [-6.152, -3.552, -2.836], [-1.538, 4.44, -2.836], [-4.614, -0.888, -2.836], [-6.152, 1.776, -2.836], [-1.538, -0.888, -2.836], [-3.076, 1.776, -2.836], [-4.614, 4.44, -2.836], [-4.614, -2.664, -2.205], [-6.152, 0.0, -2.205], [-3.076, 0.0, -2.205], [-4.614, 2.664, -2.205], [0.0, 0.0, -2.205], [-1.538, 2.664, -2.205], [-3.076, 5.327, -2.205], [-4.614, -2.664, -0.312], [-6.152, 0.0, -0.312], [-3.076, 0.0, -0.312], [-4.614, 2.664, -0.312], [0.0, 0.0, -0.312], [-1.538, 2.664, -0.312], [-3.076, 5.327, -0.312], [-6.152, -3.552, 0.312], [-1.538, 4.44, 0.312], [-4.614, -0.888, 0.312], [-6.152, 1.776, 0.312], [-1.538, -0.888, 0.312], [-3.076, 1.776, 0.312], [-4.614, 4.44, 0.312], [-6.152, -3.552, 2.199], [-1.538, 4.44, 2.199], [-4.614, -0.888, 2.199], [-6.152, 1.776, 2.199], [-1.538, -0.888, 2.199], [-3.076, 1.776, 2.199], [-4.614, 4.44, 2.199], [-1.538, 0.888, 2.83], [-3.076, 3.552, 2.83], [-6.152, -1.776, 2.83], [-1.538, 6.215, 2.83], [-3.076, -1.776, 2.83], [-4.614, 0.888, 2.83], [-6.152, 3.552, 2.83], [-1.538, 0.893, 4.734], [-3.085, 3.56, 4.726], [-6.162, -1.774, 4.719], [-1.534, 6.214, 4.718], [-3.076, -1.782, 4.722], [-4.611, 0.886, 4.72], [-6.152, 3.559, 4.733], [-6.152, -3.538, 5.361], [-1.548, 4.441, 5.354], [-4.618, -0.899, 5.331], [-6.146, 1.778, 5.338], [-1.533, -0.895, 5.335], [-3.082, 1.79, 5.346], [-4.618, 4.443, 5.377], [-4.614, -0.907, 7.202], [-1.528, -0.898, 7.211], [-6.15, 1.774, 7.213], [-3.092, 1.8, 7.232], [-1.55, 4.44, 7.252], [-6.152, -3.528, 7.261], [-4.62, 4.443, 7.301], [-3.079, 0.004, 7.768], [-6.137, -0.009, 7.824], [-7.679, 2.675, 7.826], [-1.555, 2.666, 7.898], [-3.076, 5.332, 7.914], [-4.647, 2.656, 7.914], [-4.612, -2.649, 7.943], [-3.07, 0.008, 9.583], [-6.109, -0.052, 9.67], [-7.666, 2.689, 9.68], [-1.573, 2.644, 9.829], [-4.692, 2.616, 9.862], [-3.054, 5.334, 9.87], [-4.583, -2.642, 9.918], [-1.538, -0.792, 10.234], [-3.142, 1.695, 10.344], [-4.521, -0.793, 10.403], [-6.315, 1.631, 10.398], [-1.445, 4.432, 10.4], [-6.145, -3.571, 10.466], [-4.589, 4.379, 10.594], [-3.276, 1.085, 12.167], [-3.995, -0.272, 12.202], [-1.046, 4.766, 12.211], [-6.9, 0.896, 12.203], [-1.499, 0.378, 12.31], [-6.3, -3.728, 12.303], [-4.426, 4.253, 12.453], [-2.961, 5.902, 12.628], [-4.755, -2.231, 12.916], [-5.211, 2.087, 12.919], [-2.041, 2.904, 12.937], [-3.365, 0.189, 14.325], [-6.737, -0.223, 14.339], [-6.104, -4.496, 14.419], [-4.237, 4.243, 14.617], [-2.69, 5.894, 15.235], [-5.239, 1.244, 15.221], [-5.642, 2.591, 15.242], [-4.898, -1.414, 15.202], [-2.161, 3.305, 15.227], [-4.666, -2.805, 15.245], [-1.875, 1.93, 15.208], [-1.39, -0.763, 15.364], [-5.925, 3.898, 16.722], [-5.078, -0.086, 16.684], [-1.644, 0.575, 16.658], [-2.411, 4.584, 16.702], [-7.172, 1.56, 16.746], [-6.466, -2.388, 16.682], [-3.043, -1.752, 16.737], [-3.745, 2.235, 16.719], [-4.626, -2.787, 18.184], [-5.336, 1.213, 18.181], [-1.894, 1.879, 18.164], [-2.671, 5.878, 18.173], [-5.622, 2.612, 18.186], [-4.859, -1.383, 18.176], [-1.404, -0.719, 18.17], [-2.162, 3.275, 18.17], [-6.078, -4.415, 18.979], [-6.832, -0.418, 18.984], [-3.376, 0.25, 18.982], [-4.153, 4.246, 18.977], [-5.497, 1.915, 20.434], [-4.729, -2.08, 20.438], [-2.805, 6.577, 20.434], [-2.035, 2.578, 20.44], [-5.944, -5.113, 21.239], [-6.714, -1.114, 21.236], [-3.242, -0.448, 21.24], [-4.019, 3.546, 21.231], [-6.974, 0.282, 21.239], [-6.2, -3.716, 21.234], [-4.287, 4.941, 21.233], [-3.51, 0.946, 21.237], [-7.234, 1.575, 22.721], [-6.454, -2.413, 22.699], [-2.987, -1.746, 22.713], [-3.78, 2.244, 22.703], [-2.431, 4.593, 22.703], [-1.639, 0.571, 22.718], [-5.879, 3.91, 22.715], [-5.111, -0.076, 22.706], [-5.924, -5.099, 24.196], [-6.666, -1.108, 24.185], [-3.188, -0.439, 24.171], [-4.011, 3.552, 24.191], [-7.011, 0.255, 24.201], [-6.226, -3.708, 24.166], [-4.296, 4.937, 24.206], [-3.534, 0.943, 24.166], [-2.782, 6.542, 25.081], [-2.049, 2.614, 24.884], [-4.688, -2.048, 24.946], [-5.564, 1.898, 24.996]]}}], "notes_on_the_results": {"notes": ["the search could add or remove atoms at the chemical potentials given, as if from a reservoir, and the interface energy includes what that gained; had the two crystals been their only source, with pure elements left over, the same cells would give 2.36 J/m², or less if those elements reacted in turn"]}, "run_times": ["structure search with the learned potential PET-MAD, 4 runs (217 to 241 atoms): 965 to 2,358 s each on 16 vCPUs (AMD EPYC, Intel Xeon).", "r²SCAN relaxation in our DFT code, 3 runs (217 to 241 atoms): 381 to 999 s each on 16 vCPUs (AMD EPYC).", "r²SCAN single point in our DFT code (217 atoms): 1,786 s on 16 vCPUs (AMD EPYC).", "r²SCAN single point in our DFT code, 2 runs (219 to 241 atoms): 222 to 466 s each on 16 vCPUs (AMD EPYC)."]}